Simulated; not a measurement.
{"formula": "NaAcCr2O8", "space_group": "I-4m2", "property": "electric field gradients and quadrupole couplings", "method": {"name": "r²SCAN", "program": "dft", "known_error": "In our tests on 74 crystals, 83 quadrupole couplings of various elements lay typically 10% from the measured ones, and within 25% four times in five, though small ones can be far off."}, "notes": ["The gradients are for atoms at rest. Vzz is the tensor's principal value of largest size. A coupling is the size of eQVzz/h, for the isotope's tabulated quadrupole moment Q (Stone, IAEA, INDC(NDS)-0833, 2021). A site's number counts its element's sites in the structure's order.", "We haven't compared a gradient at Ac with measurement, so the known error doesn't cover it.", "The values leave out spin–orbit coupling.", "The remaining notes are on the crystal's structure and ground state.", "In a chromate or an alkali metal's vanadate, the gap in r²SCAN can be too wide, as four were by 15 to 23% in our tests."], "values": {"sites": {"Na": {"Vzz_1e21_V_per_m2": 0.187, "asymmetry": 0.0, "Vzz_axis": "along c", "isotope": "23Na", "quadrupole_coupling_size_MHz": 0.47, "highest_NQR_line_MHz": 0.235}, "Cr1": {"Vzz_1e21_V_per_m2": -1.21, "asymmetry": 0.0, "isotope": "53Cr", "quadrupole_coupling_size_MHz": 4.4, "highest_NQR_line_MHz": 2.2}, "Cr2": {"Vzz_1e21_V_per_m2": -2.67, "asymmetry": 0.0, "isotope": "53Cr", "quadrupole_coupling_size_MHz": 9.67, "highest_NQR_line_MHz": 4.84}, "Ac": {"Vzz_1e21_V_per_m2": 0.64, "asymmetry": 0.0}, "O1": {"Vzz_1e21_V_per_m2": 3.82, "asymmetry": 0.03, "isotope": "17O", "quadrupole_coupling_size_MHz": 2.36, "highest_NQR_line_MHz": 0.708}, "O2": {"Vzz_1e21_V_per_m2": 3.24, "asymmetry": 0.31, "isotope": "17O", "quadrupole_coupling_size_MHz": 2.01, "highest_NQR_line_MHz": 0.591}}}, "structure": {"cell": {"a": 7.496, "c": 6.571}, "sites": [["Na", "2a", 0, 0, 0], ["Cr", "2b", 0, 0, 0.5], ["Cr", "2c", 0, 0.5, 0.25], ["Ac", "2d", 0, 0.5, 0.75], ["O", "8i", 0.175, 0, 0.3508], ["O", "8i", 0.3269, 0, 0.9035]], "relaxed_in": "r²SCAN", "starting_structure": "a guess, made by putting other elements into another crystal's structure, and relaxing or resizing it with learned potentials"}, "ground_state": {"method": "r²SCAN", "program": "dft", "energy_above_hull_meV_per_atom": 0, "magnetic_order": "none"}, "run_times": {"this_property": ["r²SCAN single point with electric field gradients (12 atoms, 6×6×6 k-mesh): 37 s on 4 vCPUs (Intel Xeon)."]}}